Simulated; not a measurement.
{"formula": "BaSrMnO4", "space_group": "I4mm", "property": "dielectric response", "method": {"name": "r²SCAN+U (U = 1.7 eV on Mn) finite displacements for the vibrations and the Born charges, by forces and Berry phases, and HSE06 perturbation theory for the electronic permittivity, at 0 K, in its magnetic order and averaged over that order's domains", "program": "dft", "known_error": "In our tests of this method on magnetic insulators in which HSE06 gave a value, most of them with a U, the electronic permittivity was typically 5% from the measured one (12 crystals, whose mean errors reached 10%), and the static one typically 7% (15, many measured at room temperature, whose mean errors reached 21%)."}, "notes": ["Perturbation theory here doesn't take r²SCAN with spin, so the electronic permittivity is HSE06's, on the same structure.", "The indices and the reflectance, at normal incidence, hold well below the gap and above the vibrations, and the polarisability is by Clausius and Mossotti's relation. A single permittivity is a mean over directions, and the single index and the reflectance follow from the mean electronic permittivity. The principal indices are listed lowest first, and the birefringence is their spread.", "Tensors have x along a and y in the plane of a and b, and a Born tensor is that of the atom at its site's listed position, with a row for each direction of the field. An element's sites are numbered in the structure's order.", "The listed frequencies are harmonic, at Γ and transverse, with each degenerate set given once. Stability away from Γ wasn't calculated.", "The static permittivity is for a cell that keeps its shape, so it leaves out any part from a piezoelectric strain.", "The remaining notes are on the crystal's structure and ground state.", "In our tests on oxides, the gap in r²SCAN with a U missed measured ones by 0.5 eV on average, and was about as often too wide as too narrow.", "r²SCAN+U can choose the wrong magnetic order, or give one to a crystal that really has none."], "caution": "Some of these results are doubtful; see the notes after them.", "values": {"static_permittivity": 33.1, "electronic_permittivity": 5.23, "ionic_permittivity": 27.9, "refractive_index": 2.29, "principal_refractive_indices": [2.203, 2.327, 2.327], "birefringence": 0.123, "reflectance_below_the_gap": 0.153, "electronic_polarisability_Å3_per_formula_unit": 13.5, "static_permittivity_tensor": [[41.9, 0, 0], [0, 41.9, 0], [0, 0, 15.5]], "electronic_permittivity_tensor": [[5.41, 0, 0], [0, 5.41, 0], [0, 0, 4.86]], "born_charges_e": [{"site": "Ba", "mean": 2.76, "tensor": [[2.71, 0, 0], [0, 2.71, 0], [0, 0, 2.85]]}, {"site": "Sr", "mean": 2.5, "tensor": [[2.45, 0, 0], [0, 2.45, 0], [0, 0, 2.62]]}, {"site": "Mn", "mean": 5.78, "tensor": [[6.81, 0, 0], [0, 6.81, 0], [0, 0, 3.72]]}, {"site": "O1", "mean": -2.53, "tensor": [[-2.14, 0, 0], [0, -2.14, 0], [0, 0, -3.32]]}, {"site": "O2", "mean": -2.4, "tensor": [[-1.83, 0, 0], [0, -1.83, 0], [0, 0, -3.54]]}, {"site": "O3", "mean": -3.05, "tensor": [[-6.16, 0, 0], [0, -1.84, 0], [0, 0, -1.16]]}], "infrared_active_frequencies_cm-1": [117, 176, 179, 198, 230, 293, 316, 386, 427, 464, 520], "permittivity_that_each_adds": [0.01, 1.07, 0.22, 1.64, 21.7, 0.36, 0.72, 1.5, 0.05, 0.44, 0.15], "other_optical_frequencies_cm-1": [319], "highest_polar_longitudinal_frequency_cm-1": 674}, "structure": {"cell": {"a": 3.863, "c": 12.923}, "sites": [["Ba", "2a", 0, 0, 0], ["Sr", "2a", 0, 0, 0.2868], ["Mn", "2a", 0, 0, 0.6491], ["O", "2a", 0, 0, 0.4978], ["O", "2a", 0, 0, 0.7974], ["O", "4b", 0, 0.5, 0.1526]], "relaxed_in": "r²SCAN+U (U = 1.7 eV on Mn)", "starting_structure": "a calculated one from the Alexandria database"}, "ground_state": {"method": "r²SCAN+U", "program": "dft", "energy_above_hull_meV_per_atom": 42, "magnetic_order": "antiferromagnetic"}, "notes_on_the_results": {"notes": ["Of the 27.9 that the ions add to the mean permittivity, 21.7 comes from the vibration at 230 cm⁻¹ (kinetic energy 61% O and 38% Mn). The lowest vibration that adds 0.1 or more is at 176 cm⁻¹ (40% Mn, 26% O, 19% Sr and 14% Ba), and adds 1.07. The polar vibrations' mean frequency, weighted by what each adds and taken over inverse squares, is 232 cm⁻¹.", "The lowest optical vibration's kinetic energy is 54% Sr and 44% Ba, and the highest one's 98% O.", "Where the gap without exact exchange is narrow or closed, as it is here, HSE06's electronic permittivity can be far off.", "Whether it has a gap depends on its magnetic state, since it is a metal in at least one other that was tried.", "For comparison, the crystal was relaxed again and calculated wholly in PBEsol, with a U of 3.9 eV on Mn. Its volume there is 1.9% smaller. Its gap on the k-mesh is then 0.60 eV. That gives a mean electronic permittivity of 6.89 and a static one of 29.2, with the lowest vibration at 115 cm⁻¹. That relaxation, and any run in PBEsol with phonons or Berry phases, count in this record's times, but not in its values."]}, "run_times": {"this_property": ["r²SCAN+U finite-difference Γ-point phonons with their ground state (14 atoms, 120 k-points, spin-polarised): 3.5 min on 16 vCPUs (Intel Xeon).", "r²SCAN+U single point with Berry-phase polarisation, 19 runs (14 atoms, 7×7×7 k-mesh, spin-polarised): 17 to 79 s each on 16 vCPUs, summing to 12 min.", "HSE06 single point (14 atoms, 48 k-points, spin-polarised): 53 s on 16 vCPUs (Intel Xeon).", "HSE06 DFPT permittivity and Born charges with their ground state (14 atoms, 48 k-points, further k-points of its own for the field's response, spin-polarised): 8.9 min on 32 vCPUs (Intel Xeon).", "PBEsol+U single point, 3 runs (14 atoms, spin-polarised): from 20 s (75 k-points) to 56 s (256 k-points) on 4 vCPUs (Intel Xeon), summing to 1.9 min.", "PBEsol+U relaxation (14 atoms, 120 k-points, spin-polarised, 6 steps): 16 s on 16 vCPUs (Intel Xeon).", "PBEsol+U single point with band energies (14 atoms, 200 k-points, bands at 133 k-points, spin-polarised): 50 s on 16 vCPUs (Intel Xeon).", "PBEsol+U single point with band energies (14 atoms, 200 k-points, bands at 8 k-points, spin-polarised): 36 s on 4 vCPUs (Intel Xeon).", "PBEsol+U DFPT Γ-point phonons, permittivity and Born charges with their ground state (14 atoms, 200 k-points, 540-point k-mesh for the density and further k-points of its own for the field's response, spin-polarised): 4.7 min on 16 vCPUs (Intel Xeon).", "Together these used 11 vCPU-hours."]}}